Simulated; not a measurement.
{"material": "amorphous SiO₂/largely crystalline HfO₂ with an oxide layer of Nb, at 3.6×10¹⁴ cations/cm²", "family": "thinner and thicker dipole layers between amorphous silica and largely crystalline hafnia", "design": {"dopant": "Nb", "codopant": null, "share": 50, "cations": 4}, "added_cations_1e14_per_cm2": {"Nb": 3.63}, "method": "Learned potentials made this structure. NEP89 quenched the two films, and PET-MAD relaxed them, and then, with every mass set to 25 u, melted the middle of the stack at 5000 K, held it at 3200 K for 4.5 ps, cooled it to 1400 K in 9 ps and then to 100 K, and relaxed it. r²SCAN at 500 eV (PAW, Γ point, dipole correction) then relaxed it for up to 12 steps, towards 0.12 eV/Å. Atoms tagged 0 stayed where the potentials put them, and those tagged 2 moved as one body. The undoped stacks' and crystalline oxides' values were calculated beforehand in the DFT code, with the same PAW files. A threshold shift is the vacuum step of a blank, which is the same stack with a layer of HfO₂, less this stack's. The blank's layer has as many cations as this one. What HSE06 adds to the blank is taken from a blank with eight. No cell was tested for whether bonds still join the silica to the hafnia.", "check_against_measurements": "At this dose the method failed its check. With La, Al and Y, mean shifts from the blank were 0.165 V off, where predicting no shift gives 0.166, though the three came out in the measured order. From the stack with no layer, which wasn't the check's zero, they were 0.05 V off. The measured values were interpolated or scaled from other doses, and the other elements and quantities are unchecked at this one. No measured shift was compared for Nb.", "limits": "There is no silicon channel, gate metal or fixed charge, and the layer was put at the interface by hand. The potentials have no explicit long-range electrostatics. PET-MAD's energies favour large dipoles more than r²SCAN's do, so it probably exaggerates differences between layers. The slab's free faces can set its gap. The melt's height is fixed by an assumed volume for each oxide, which the added thickness mostly repeats.", "note": "This is one small glass. Its step scatters from glass to glass by 0.6 to 1.2 V, depending on the layer, so only the mean of many is a prediction. A state's shares are as the DFT code divides it among the atoms, and another division would give other shares.", "zero_of_the_shifts": "The blank only adds HfO₂ to HfO₂, which should shift nothing, yet its vacuum step lies 0.21 ± 0.05 V from that of the stack with no layer, for an unknown cause. So the zero of these shifts is unsure by about that much, and those from the blank were mostly more negative than the measured ones.", "threshold_shift_of_all_cells_V": {"mean": -0.245, "standard_error": 0.067, "cells": 128, "mean_from_the_stack_with_no_layer": -0.032}, "r2SCAN": {"vacuum_step_hafnia_less_silica_eV": -0.938, "slab_gap_eV": 3.764, "highest_filled_state_shares": {"Si": 0.0, "O": 0.96, "Hf": 0.04, "Nb": 0.0}, "lowest_empty_state_shares": {"Si": 0.02, "O": 0.33, "Hf": 0.04, "Nb": 0.62}, "threshold_shift_V": 0.272, "largest_force_left_eV_per_angstrom": 0.12, "dopants": {"Nb": {"effective_coordination_number": 4.44, "oxygen_bond_angstrom": 1.891, "share_of_its_oxygens_on_Si": 0.56, "share_of_its_oxygens_on_Hf": 0.44}}, "Si_O_Si_bridges": 41, "oxygens_on_one_Si": 14, "O_O_bonds": 0}, "structure_from_the_learned_potentials": {"cell_angstrom": [10.5, 10.5, 28.0], "elements": "Si O Si O O O O O O Si O O Si O O O Si O O O Si O O O Si O O O O O Si O Si Si Si Si Si Si O O O O O Si Si O O O Si O O Si O Si Si O O Si O Si O O O O Si O O O O O Si O O O O Hf O O O O Hf O O Hf O Hf Hf O O O O O Hf O Hf O Hf O Hf Hf Hf O Hf O Hf O Hf O Hf O O Hf O O Hf O Hf O O O O O O Hf Hf Hf Hf O O O O Hf O O O O O O O O O Hf O O O Nb Nb O O Nb O O O O O Nb O O", "tags": "11010110011110111000000011111010111100011100100100101001100110111001000112222112122212121111211211121212221122211211221112111221122222221111221211111111111111", "positions_angstrom": [[9.911, 4.778, 11.606], [0.161, 3.424, 12.06], [9.562, 9.841, 6.487], [0.451, 5.529, 10.59], [8.583, 8.67, 5.879], [2.906, 3.439, 14.393], [0.686, 10.389, 9.204], [3.155, 3.699, 8.042], [9.185, 4.072, 5.782], [4.411, 5.913, 11.304], [2.878, 9.564, 10.43], [0.438, 7.775, 11.886], [8.067, 8.278, 9.607], [2.905, 9.26, 7.774], [4.047, 7.46, 11.68], [6.502, 2.947, 10.329], [1.922, 9.301, 9.171], [1.441, 1.63, 7.477], [7.373, 2.01, 5.961], [2.531, 6.176, 7.492], [7.741, 3.559, 6.413], [5.068, 5.57, 7.771], [2.299, 7.861, 5.551], [6.284, 1.317, 8.233], [0.976, 2.266, 11.274], [1.322, 2.789, 9.774], [9.218, 7.17, 9.783], [5.987, 5.472, 11.131], [7.393, 0.188, 12.386], [8.574, 0.166, 7.504], [6.571, 9.293, 12.036], [7.752, 3.458, 8.068], [3.718, 9.089, 11.723], [7.335, 2.297, 9.108], [6.974, 4.193, 11.284], [9.81, 0.425, 9.942], [7.122, 0.737, 6.976], [2.515, 6.272, 5.874], [0.587, 4.054, 7.497], [3.061, 9.647, 13.096], [7.07, 3.505, 12.77], [3.621, 5.552, 9.925], [2.121, 0.061, 5.573], [1.067, 1.28, 5.908], [8.823, 6.454, 16.226], [4.037, 5.784, 5.397], [10.129, 0.573, 5.574], [1.267, 7.823, 9.387], [3.575, 5.255, 8.326], [0.416, 9.106, 6.998], [8.488, 4.548, 10.869], [7.108, 8.424, 6.578], [9.661, 5.706, 12.906], [5.492, 5.781, 6.211], [1.964, 9.177, 6.448], [8.832, 9.662, 9.923], [5.137, 9.842, 11.568], [1.657, 3.068, 8.214], [7.347, 8.009, 8.137], [3.365, 4.977, 14.06], [7.036, 8.274, 10.857], [6.373, 9.893, 6.418], [3.986, 4.975, 12.565], [7.258, 9.933, 18.482], [0.227, 7.126, 10.39], [0.985, 2.749, 5.199], [1.237, 5.369, 5.326], [8.763, 1.656, 9.581], [6.233, 7.219, 5.945], [6.572, 4.59, 5.885], [0.334, 4.105, 5.896], [9.375, 7.636, 17.235], [2.046, 5.943, 13.85], [2.274, 8.133, 20.98], [0.511, 3.199, 22.795], [4.023, 7.019, 21.267], [5.769, 5.612, 20.781], [0.488, 9.83, 18.932], [1.558, 0.801, 14.562], [7.527, 0.392, 22.732], [2.536, 9.429, 15.095], [4.019, 3.203, 22.794], [0.518, 0.39, 22.738], [4.017, 1.768, 21.269], [5.72, 1.962, 17.28], [0.523, 7.016, 21.274], [9.081, 3.663, 18.713], [7.515, 3.202, 22.791], [4.991, 1.682, 13.349], [7.591, 2.028, 19.095], [9.174, 5.167, 17.183], [0.454, 4.564, 18.89], [9.265, 4.352, 22.368], [9.321, 10.309, 17.128], [5.802, 3.32, 18.833], [2.261, 0.356, 20.783], [9.081, 8.938, 18.732], [3.94, 7.366, 19.132], [5.806, 8.524, 18.815], [2.265, 4.351, 22.368], [2.267, 8.783, 18.718], [5.767, 2.884, 20.973], [0.573, 6.131, 17.576], [4.016, 5.643, 22.735], [0.513, 1.766, 21.266], [4.029, 8.451, 22.795], [7.65, 1.002, 17.124], [0.682, 7.329, 19.165], [5.768, 4.353, 22.362], [7.523, 8.452, 22.793], [5.774, 8.136, 20.972], [3.891, 6.22, 17.152], [9.322, 2.315, 17.207], [9.266, 5.612, 20.788], [2.278, 3.586, 18.697], [3.903, 0.617, 15.387], [9.276, 9.604, 22.364], [9.276, 8.134, 20.98], [3.917, 2.179, 19.181], [2.091, 10.164, 17.052], [10.22, 6.306, 15.366], [0.528, 8.448, 22.801], [7.445, 1.646, 15.079], [3.878, 1.013, 17.357], [0.465, 0.93, 17.59], [7.518, 1.768, 21.262], [5.776, 9.601, 22.364], [7.3, 4.521, 18.753], [5.639, 7.395, 17.169], [5.77, 0.359, 20.781], [7.514, 5.644, 22.74], [7.523, 7.019, 21.268], [4.02, 0.392, 22.737], [2.264, 2.88, 20.983], [9.272, 0.358, 20.777], [2.259, 5.608, 20.785], [7.511, 6.794, 15.417], [4.178, 9.842, 18.453], [2.17, 5.01, 17.163], [4.22, 8.31, 15.225], [0.517, 5.641, 22.745], [2.274, 9.601, 22.369], [7.555, 7.567, 19.25], [9.265, 2.886, 20.975], [4.29, 4.586, 18.314], [6.104, 8.225, 15.295], [0.503, 6.926, 13.644], [2.207, 2.224, 17.225], [6.475, 8.458, 13.423], [6.797, 1.726, 13.395], [0.845, 8.517, 14.535], [10.474, 0.985, 11.314], [0.586, 2.092, 19.191], [2.241, 7.554, 17.071], [2.357, 1.921, 12.049], [2.993, 1.648, 13.825], [6.65, 9.776, 15.977], [4.25, 5.539, 15.274]]}, "structure_after_r2SCAN": {"cell_angstrom": [10.5, 10.5, 28.0], "elements": "Si O Si O O O O O O Si O O Si O O O Si O O O Si O O O Si O O O O O Si O Si Si Si Si Si Si O O O O O Si Si O O O Si O O Si O Si Si O O Si O Si O O O O Si O O O O O Si O O O O Hf O O O O Hf O O Hf O Hf Hf O O O O O Hf O Hf O Hf O Hf Hf Hf O Hf O Hf O Hf O Hf O O Hf O O Hf O Hf O O O O O O Hf Hf Hf Hf O O O O Hf O O O O O O O O O Hf O O O Nb Nb O O Nb O O O O O Nb O O", "tags": "11010110011110111000000011111010111100011100100100101001100110111001000112222112122212121111211211121212221122211211221112111221122222221111221211111111111111", "positions_angstrom": [[9.832, 4.737, 11.509], [0.078, 3.401, 12.018], [9.562, 9.841, 6.487], [0.394, 5.46, 10.494], [8.583, 8.67, 5.879], [2.828, 3.351, 14.354], [0.634, 10.371, 9.168], [3.155, 3.699, 8.042], [9.185, 4.072, 5.782], [4.341, 5.892, 11.316], [2.796, 9.541, 10.411], [0.47, 7.685, 11.825], [8.046, 8.256, 9.611], [2.905, 9.26, 7.774], [3.961, 7.437, 11.678], [6.43, 2.93, 10.306], [1.871, 9.28, 9.142], [1.441, 1.63, 7.477], [7.373, 2.01, 5.961], [2.531, 6.176, 7.492], [7.741, 3.559, 6.413], [5.068, 5.57, 7.771], [2.299, 7.861, 5.551], [6.284, 1.317, 8.233], [0.925, 2.256, 11.243], [1.271, 2.789, 9.751], [9.198, 7.153, 9.763], [5.917, 5.449, 11.159], [7.321, 0.139, 12.339], [8.574, 0.166, 7.504], [6.492, 9.252, 12.001], [7.752, 3.458, 8.068], [3.648, 9.065, 11.684], [7.313, 2.303, 9.108], [6.902, 4.165, 11.276], [9.77, 0.405, 9.93], [7.122, 0.737, 6.976], [2.515, 6.272, 5.874], [0.587, 4.054, 7.497], [2.973, 9.656, 13.031], [6.997, 3.472, 12.753], [3.582, 5.542, 9.92], [2.121, 0.061, 5.573], [1.067, 1.28, 5.908], [8.55, 6.368, 16.107], [4.037, 5.784, 5.397], [10.129, 0.573, 5.574], [1.235, 7.788, 9.319], [3.575, 5.255, 8.326], [0.416, 9.106, 6.998], [8.404, 4.498, 10.792], [7.108, 8.424, 6.578], [9.524, 5.693, 12.776], [5.492, 5.781, 6.211], [1.964, 9.177, 6.448], [8.793, 9.647, 9.927], [5.073, 9.786, 11.474], [1.657, 3.068, 8.214], [7.347, 8.009, 8.137], [3.235, 4.902, 14.044], [7.016, 8.223, 10.857], [6.373, 9.893, 6.418], [3.883, 4.961, 12.564], [6.974, 9.845, 18.428], [0.217, 7.068, 10.329], [0.985, 2.749, 5.199], [1.237, 5.369, 5.326], [8.728, 1.645, 9.591], [6.233, 7.219, 5.945], [6.572, 4.59, 5.885], [0.334, 4.105, 5.896], [9.076, 7.55, 17.123], [1.885, 5.83, 13.865], [1.977, 8.014, 20.865], [0.214, 3.081, 22.68], [3.726, 6.901, 21.152], [5.471, 5.494, 20.666], [0.209, 9.731, 18.814], [1.402, 0.757, 14.424], [7.23, 0.274, 22.617], [2.329, 9.366, 14.999], [3.722, 3.085, 22.678], [0.22, 0.272, 22.623], [3.719, 1.65, 21.154], [5.426, 1.869, 17.191], [0.226, 6.898, 21.158], [8.777, 3.587, 18.59], [7.217, 3.084, 22.676], [4.899, 1.563, 13.285], [7.29, 1.953, 19.005], [8.908, 5.07, 17.042], [0.156, 4.467, 18.762], [8.968, 4.233, 22.253], [9.02, 10.218, 17.052], [5.509, 3.222, 18.736], [1.964, 0.237, 20.668], [8.794, 8.839, 18.635], [3.65, 7.256, 19.036], [5.53, 8.438, 18.726], [1.967, 4.233, 22.254], [1.974, 8.686, 18.611], [5.469, 2.765, 20.858], [0.301, 6.037, 17.454], [3.718, 5.524, 22.62], [0.215, 1.647, 21.151], [3.732, 8.333, 22.68], [7.358, 0.909, 17.057], [0.387, 7.223, 19.051], [5.47, 4.234, 22.248], [7.225, 8.333, 22.678], [5.476, 8.017, 20.857], [3.62, 6.115, 17.131], [9.032, 2.223, 17.123], [8.968, 5.493, 20.673], [1.975, 3.479, 18.594], [3.718, 0.508, 15.326], [8.978, 9.486, 22.249], [8.979, 8.015, 20.865], [3.62, 2.063, 19.079], [1.819, 10.072, 16.938], [9.961, 6.26, 15.254], [0.23, 8.33, 22.686], [7.251, 1.538, 15.03], [3.592, 0.919, 17.282], [0.172, 0.835, 17.483], [7.221, 1.649, 21.147], [5.478, 9.483, 22.248], [6.989, 4.433, 18.558], [5.347, 7.31, 17.089], [5.473, 0.241, 20.666], [7.216, 5.526, 22.625], [7.225, 6.9, 21.153], [3.722, 0.274, 22.622], [1.967, 2.761, 20.868], [8.974, 0.24, 20.662], [1.962, 5.489, 20.67], [7.215, 6.669, 15.322], [3.885, 9.733, 18.356], [1.901, 4.91, 17.068], [3.962, 8.19, 15.082], [0.22, 5.522, 22.63], [1.977, 9.483, 22.254], [7.268, 7.463, 19.14], [8.968, 2.768, 20.86], [3.967, 4.481, 18.296], [5.837, 8.119, 15.224], [0.366, 6.84, 13.585], [1.92, 2.126, 17.118], [6.312, 8.43, 13.382], [6.69, 1.671, 13.329], [0.652, 8.457, 14.433], [10.454, 0.954, 11.293], [0.3, 1.984, 19.085], [1.979, 7.454, 16.976], [2.317, 1.923, 11.98], [2.886, 1.564, 13.759], [6.35, 9.662, 15.947], [4.104, 5.457, 15.268]]}, "run_times": ["melt and quench of 2 cells with the learned potential PET-MAD, 64 runs (158 atoms): 1,985 to 5,702 s each on 4 vCPUs (AMD EPYC, Intel Xeon).", "r²SCAN relaxation, 128 runs (158 atoms): 85 to 743 s each on 16 vCPUs (AMD EPYC, Intel Xeon).", "HSE06 single point, 4 runs (158 atoms): 402 to 542 s each on 16 vCPUs (AMD EPYC)."]}